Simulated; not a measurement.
{"formula": "Sr2Zn4AlSi3", "space_group": "P-4m2", "property": "surface energy and work function", "of": {"face": "(1 0 0)", "terminations": ["SrZn2AlSi, with SrZn2Si2 at 2.12 Å beneath it as cut", "SrZn2Si2, with SrZn2AlSi at 2.12 Å beneath it as cut"]}, "method": {"name": "r²SCAN on a slab", "program": "dft", "known_error": "In our r²SCAN tests, work functions were 0.2 eV too low on average and up to 0.7 (37 faces of 16 crystals), and five elements' mean surface energies within 21% of measurement; compounds' are untested."}, "notes": ["The surface stress is rough: in our test on one face of a metal, it went from 0.8 to 1.9 N/m with the mesh and the thickness.", "The slab's two sides differ, so its energy and stress are their means, and any pair of numbers is in the order of the terminations.", "The slab is bare and stoichiometric. A learned potential (PET-OMat) chose its cut and starting positions, from which r²SCAN relaxed it, with its middle held. A reconstruction may have been missed, and no other thickness was tried."], "values": {"mean_surface_energy_J_per_m2": 0.91, "work_function_eV": [3.74, 3.64], "mean_tensile_surface_stress_averaged_over_directions_N_per_m": 1.5, "outer_atoms_move_out_from_slab_middle_A": [{"Sr": 0.07, "Al": 0.02, "Zn": {"least": -0.07, "greatest": 0.07}, "Si": 0.08}, {"Si": {"least": -0.16, "greatest": 0.1}, "Zn": {"least": -0.06, "greatest": 0.08}, "Sr": 0.06}]}, "structure": {"cell": {"a": 4.236, "c": 10.713}, "sites": [["Sr", "2g", 0, 0.5, 0.2431], ["Zn", "1a", 0, 0, 0], ["Zn", "1b", 0.5, 0.5, 0], ["Zn", "2g", 0, 0.5, 0.6387], ["Al", "1c", 0.5, 0.5, 0.5], ["Si", "1d", 0, 0, 0.5], ["Si", "2g", 0, 0.5, 0.8683]], "relaxed_in": "r²SCAN", "starting_structure": "a calculated one from the Alexandria database", "slab": {"atoms": 30, "thickness_A": 12.7, "surface_cell": {"a": 4.24, "b": 10.71, "gamma": 90.0}}}, "ground_state": {"method": "r²SCAN", "program": "dft", "energy_above_hull_meV_per_atom": 17, "magnetic_order": "none"}, "notes_on_the_results": {"notes": ["The cut breaks 13.2 Sr–Zn (3.25 to 3.36 Å), 11.0 Sr–Si (3.22 to 3.47 Å), 6.6 Zn–Si (2.54 to 2.59 Å), 2.2 Sr–Al (3.47 Å) and 2.2 Zn–Al (2.59 Å) bonds per nm², besides 4.4 Al–Si (3.00 Å) and 4.4 Zn–Zn (3.00 Å) contacts, for the two new faces together."]}, "run_times": {"this_property": ["The learned potential PET-OMat, first guess at the structure, which DFT may not use (10 atoms): 31 s on 4 vCPUs (AMD EPYC).", "The learned potential PET-OMat, screening and relaxations of candidate slabs, 3 runs (at most 112 atoms): from 24 s (1 face) to 6.6 min (13 faces) on 16 vCPUs (AMD EPYC), summing to 7.6 min.", "r²SCAN relaxation in a fixed cell, 4 runs (cell with vacuum): from 12 s (10 atoms, 81 k-points, 4 steps) to 78 s (30 atoms, 36 k-points, 5 steps) on 16 vCPUs, summing to 3.0 min.", "r²SCAN single point, 7 runs: from 7 s (10 atoms, 1,183 k-points) to 87 s (40 atoms, 50 k-points, cell with vacuum) on 16 vCPUs, summing to 5.0 min.", "r²SCAN single point (10 atoms, 169 k-points, cell with vacuum): 46 s on 4 vCPUs (Intel Xeon).", "Together these used 4.2 vCPU-hours.", "These runs were for 4 cuts of its faces together."]}}